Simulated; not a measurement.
{"formula": "Hf3O3N2", "space_group": "Cm", "property": "Seebeck coefficient against doping and temperature", "of": {"carriers": "electrons"}, "method": {"name": "Boltzmann equation at a constant relaxation time, on HSE06's bands with spin–orbit coupling, as our own script fitted them to its levels and r²SCAN's", "program": "The DFT code and BoltzTraP2 26.3.1", "known_error": "In our only tests with gaps over 1 eV in r²SCAN, on three oxides and TiCoSb, whose gaps reach 2.2 eV, it fell short of all 14 measured coefficients, typically by a third. Our checks add no k-points between the lines that a note describes, so a value can occasionally be off by several times what they show, above all where many bands cross near an edge, as in a supercell."}, "notes": ["Each mass is that of one parabolic band with as many electrons and the same conductivity or Seebeck coefficient.", "While one sign of carrier conducts, the coefficient depends on how the relaxation time changes with energy, and not on its length. The second set of values has scattering in proportion to the density of states, which in doped crystals missed measurements by more, nearly always falling short, and sometimes had the wrong sign.", "The highest power factor is sought among the dopings of 10¹⁷ to 10²¹ per cm³ that give the coefficient the carriers' own sign, and leave the Fermi level within 0.5 eV of the gap.", "Doping only moves the Fermi level in the static crystal's bands, which is crude at 10²¹ per cm³. Phonon drag and polarons are left out, and whether the crystal can be so doped or so heated isn't calculated.", "The remaining notes are on the crystal's structure and ground state.", "The gap in r²SCAN is typically 20 to 30% too narrow, by our tests."], "caution": "Some of these results are doubtful; see the notes after them.", "structure": {"cell": {"a": 10.465, "b": 4.037, "c": 10.541, "beta": 90.37}, "sites": [["Hf", "2a", 0, 0, 0], ["Hf", "2a", 0.0023, 0, 0.378], ["Hf", "2a", 0.0527, 0, 0.6809], ["Hf", "2a", 0.6686, 0, 0.1891], ["Hf", "2a", 0.7135, 0, 0.5004], ["Hf", "2a", 0.7164, 0, 0.8716], ["O", "2a", 0.1076, 0, 0.1846], ["O", "2a", 0.1689, 0, 0.866], ["O", "2a", 0.8147, 0, 0.3211], ["O", "2a", 0.8191, 0, 0.0563], ["O", "2a", 0.9043, 0, 0.5531], ["O", "2a", 0.9083, 0, 0.8248], ["N", "2a", 0.1591, 0, 0.5114], ["N", "2a", 0.5565, 0, 0.3553], ["N", "2a", 0.5621, 0, 0.0102], ["N", "2a", 0.6225, 0, 0.6931]], "relaxed_in": "r²SCAN", "starting_structure": "a calculated one from the Alexandria database"}, "values": {"net_doping_per_cm3": [1e+18, 1e+19, 1e+20, 1e+21], "seebeck_coefficient_microvolt_per_K": {"300 K": [-594, -396, -200, -40], "600 K": [-658, -460, -262, -80], "900 K": [-696, -498, -300, -113]}, "seebeck_coefficient_with_scattering_by_density_of_states_microvolt_per_K": {"300 K": [-570, -373, -185, -29], "600 K": [-639, -440, -244, -57], "900 K": [-672, -474, -276, -82]}, "seebeck_coefficient_by_axis_microvolt_per_K": {"best conducting": {"300 K": [-595, -397, -202, -43], "600 K": [-660, -462, -264, -80], "900 K": [-697, -499, -301, -112]}, "second": {"300 K": [-588, -391, -198, -10], "600 K": [-649, -451, -252, -85], "900 K": [-699, -501, -304, -141]}, "third": {"300 K": [-573, -374, -176, 2], "600 K": [-624, -426, -228, -37], "900 K": [-665, -467, -270, -103]}}, "conductivity_over_relaxation_time_1e18_per_ohm_m_s": {"300 K": [0.026, 0.26, 2.6, 22], "600 K": [0.024, 0.24, 2.4, 21], "900 K": [0.022, 0.22, 2.2, 19]}, "conductivity_over_relaxation_time_by_axis_1e18_per_ohm_m_s": {"best conducting": {"300 K": [0.071, 0.71, 7.0, 61], "600 K": [0.066, 0.66, 6.5, 57], "900 K": [0.061, 0.61, 6.0, 52]}, "second": {"300 K": [0.0052, 0.052, 0.51, 3.2], "600 K": [0.0045, 0.045, 0.44, 3.2], "900 K": [0.004, 0.04, 0.39, 3.4]}, "third": {"300 K": [0.0033, 0.033, 0.3, 1.5], "600 K": [0.0024, 0.024, 0.23, 1.3], "900 K": [0.0019, 0.019, 0.18, 1.2]}}, "fermi_level_above_the_conduction_band_bottom_eV": {"300 K": [-0.12, -0.06, 0.01, 0.17], "600 K": [-0.28, -0.16, -0.04, 0.16], "900 K": [-0.47, -0.29, -0.1, 0.15]}, "conductivity_mass_in_electron_masses": {"300 K": [1.1, 1.1, 1.1, 1.3], "600 K": [1.2, 1.2, 1.2, 1.4], "900 K": [1.3, 1.3, 1.3, 1.5]}, "seebeck_mass_in_electron_masses": {"300 K": [2.2, 2.2, 2.1, 1.3], "600 K": [1.8, 1.8, 1.7, 1.4], "900 K": [1.6, 1.6, 1.6, 1.4]}, "highest_power_factor_over_relaxation_time_1e10_W_per_m_K2_s": {"300 K": 11, "600 K": 20, "900 K": 28}, "doping_at_that_power_factor_per_cm3": {"300 K": 2e+20, "600 K": 3e+20, "900 K": 4e+20}, "seebeck_coefficient_at_that_power_factor_microvolt_per_K": {"300 K": -166, "600 K": -172, "900 K": -175}, "gap_of_these_bands_eV": 4.37}, "ground_state": {"method": "r²SCAN", "program": "dft", "energy_above_hull_meV_per_atom": 20, "magnetic_order": "none"}, "notes_on_the_results": {"notes": ["The bands are r²SCAN's, corrected by a fit to HSE06's own levels at 41 k-points. Near the edges the fit misses a point that is left out of it by about 6 meV, on average.", "The bands have a gap of 4.37 eV, against a gap of 3.55 eV in r²SCAN with spin–orbit coupling.", "Within 0.3 eV of their bottom, the conduction bands have minima at the zone-boundary point k = (1, 0, 0) (one valley) and at the zone-boundary point k = (1, 0, −0.5) (one valley, 0.24 eV higher). Here k is in the reciprocal axes of the conventional cell. Valleys with a barrier of under 15 meV between them count as one. Where two bands cross, the interpolation can make the crossing look like a valley.", "The sums count the calculated bands' states within 1.2 eV of the band edges, with BoltzTraP2's limit on the Fermi function's argument (fd._FD_XMAX) set to 60. For the second set, our script finds the mean squared velocity at each energy in bins of 0.005 meV, on up to eight randomly shifted k-meshes.", "BoltzTraP2 interpolated the bands from 855 k-points that symmetry leaves distinct, and misses further points near the edges by about 1 meV. The crystal's lattice planes lie up to 10.5 Å apart, so each k-point near a band edge was put on a line of 12 across the zone, at right angles to those planes. As a check, the sums were repeated with lines of half as many, and with a Fourier series that is smoother from one line to the next, each time with other random shifts. That changes the given tables of Seebeck coefficients and conductivities by 1% or less, with a coefficient's size taken as at least 86 μV/K and at most 500.", "The values without an axis are for grains of all orientations side by side. In so low a symmetry the axes are the conductivity's principal ones, which are found anew at each doping and temperature. It can conduct under 5% as well along the third as it does at best, so the coefficient there is of little use.", "The remaining notes are on the crystal's structure and ground state.", "The crystal lies 20 meV per atom above another structure of this formula, one from our own calculations in space group Cmc2_1."]}, "run_times": {"this_property": ["r²SCAN+SOC single point with band energies, 16 runs (16 atoms, 48 k-points): from 36 s (bands at 11 k-points) to 4.1 min (bands at 72 k-points) on 16 vCPUs, summing to 30 min.", "Gaussian-process model of a hybrid's correction to the bands, 3 runs: 2 to 3 s each on 4 vCPUs (AMD EPYC), summing to 8 s.", "HSE06+SOC single point with band energies, 5 runs (16 atoms, 24 k-points, bands at 6 k-points, light settings): 2.8 to 4.0 min each on 32 vCPUs, summing to 16 min.", "BoltzTraP2, band interpolation and Boltzmann transport, 3 runs (16 atoms, 20 bands): from 43 s to 50 s (both of those: 855 irreducible k-points) on 4 vCPUs (AMD EPYC), summing to 2.4 min.", "BoltzTraP2, band interpolation and search for valleys (16 atoms, 20 bands, 359 irreducible k-points): 6 s on 4 vCPUs (AMD EPYC).", "Together these used 17 vCPU-hours."]}}